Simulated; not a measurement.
{"formula": "Mn2VSi", "space_group": "Fm-3m", "property": "magnetic ground state among collinear orders", "method": {"name": "r²SCAN", "program": "dft", "known_error": "On metals of V to Ni other than oxides and halides in our tests, it told rightly whether a magnet has a net moment or is an antiferromagnet in 82 of 96, made strong magnets' net moments 14% too large on average, and gave moments to 13 of 22 that have no magnetic order. Its competing phases and elements may have used one too. Put on one zero, their energies agreed within 0.13 meV per atom in nine of ten, but about one magnetic run in fifty ended in another state."}, "notes": ["The moments are spins alone, and a site's is that within a sphere whose radius is about 0.4 of its atom's shortest bond.", "r²SCAN can give a metal moments that are too large, or that the real one lacks, and can choose the wrong order."], "caution": "Some of these results are doubtful; see the notes after them.", "values": {"magnetic_order": "ferrimagnetic", "kind_of_order_is_decided_in_this_method": true, "net_moment_μB_per_formula_unit": 1.0, "magnetisation_T": 0.26, "site_moments_μB": {"Mn": 0.87, "V": -0.64}, "spin_polarisation_at_fermi_level_percent": -100, "whole_band_gap_of_the_insulating_spin_eV": 0.48, "list_of_orders": [{"order": "the ground state's order (spins opposed in all of the Mn–V pairs at 2.44 Å and none of the Mn–Mn pairs at 2.82 Å)", "energy_meV_per_magnetic_atom": 0}, {"order": "spins opposed in 1/3 of the Mn–Mn pairs at 2.82 Å (0.6 μB on Mn and no moment on V)", "energy_meV_per_magnetic_atom": 45}, {"order": "spins opposed in 3/4 of the Mn–V pairs at 2.44 Å and half of the Mn–Mn pairs at 2.82 Å (0.6 μB on Mn and 0.2 μB on V)", "energy_meV_per_magnetic_atom": 46}]}, "structure": {"cell": {"a": 5.63}, "sites": [["Mn", "8c", 0.25, 0.25, 0.25], ["V", "4a", 0, 0, 0], ["Si", "4b", 0.5, 0.5, 0.5]], "relaxed_in": "r²SCAN", "starting_structure": "a calculated one from the Open Quantum Materials Database"}, "ground_state": {"method": "r²SCAN", "program": "dft", "energy_above_hull_meV_per_atom": 0}, "notes_on_the_results": {"notes": ["By their coarse meshes of k-points, the list's energies can be several meV off.", "The polarisation is averaged over about 0.1 eV, and is negative since it favours the minority spin.", "Spins are opposed in all of the Mn–V pairs at 2.44 Å and in none of the Mn–Mn pairs at 2.82 Å.", "This is the lowest state found from 13 collinear starts. The list's distances and energies, per Mn or V atom, are from rougher runs with fewer k-points, on the structure relaxed from parallel spins. Some spins of a parallel start turned over by themselves, so there is no relaxed parallel state to compare with. The list leaves out further states, from +49 up.", "It is a half-metal, with its gap in the majority spin."]}}